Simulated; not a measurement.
{"formula": "Ho5Co4Si14", "space_group": "P2_1/c", "property": "electric field gradients and quadrupole couplings", "method": {"name": "r²SCAN", "program": "our DFT code", "known_error": "In our tests on 74 crystals, none a known magnet or with a U, 83 quadrupole couplings lay typically 10% from the measured ones, but small ones can be far off, and in four salts with nearly degenerate d orbitals Fe's Mössbauer splittings were mostly 1.6 to 3 times too large."}, "notes": ["The gradients are for atoms at rest. Vzz is the tensor's principal value of largest size. A coupling is the size of eQVzz/h, for the isotope's tabulated quadrupole moment Q (Stone, IAEA, INDC(NDS)-0833, 2021). A site's number counts its element's sites in the structure's order.", "The gradients are those of the magnetic state, whose order, uneven filling of the orbitals or slight distortion can give a site a gradient or an asymmetry that the structure's symmetry forbids. Where it makes a site's atoms differ, the largest is given. An NQR line leaves out the hyperfine field of that order, which would split it.", "In our tests on five metals of lanthanides with 4f in the core, each relaxed in both codes, our DFT code's and VASP's gradients at atoms other than the lanthanide and Pt differed by up to a quarter, and small ones and their asymmetries by more.", "Any hyperfine field from the 4f moments of Ho is left out.", "The remaining notes are on the crystal's structure and ground state.", "Ho is calculated as trivalent, with its 4f electrons held in the core, so their moment and levels are left out. Its PAW file is pslibrary's, regenerated with an added f projector that was set by agreement with VASP.", "r²SCAN can give a metal moments that are too large, or that the real one lacks, and can choose the wrong order."], "caution": "Some of these results are doubtful; see the notes after them.", "structure": {"cell": {"a": 12.371, "b": 7.775, "c": 7.703, "beta": 98.71}, "sites": [["Ho", "2a", 0, 0, 0], ["Ho", "4e", 0.3631, 0.2475, 0.3419], ["Ho", "4e", 0.3634, 0.749, 0.3389], ["Co", "4e", 0.0003, 0.6277, 0.8713], ["Co", "4e", 0.2478, 0.5001, 0.5599], ["Si", "4e", 0, 0.1636, 0.3367], ["Si", "4e", 0.1759, 0.7258, 0.0371], ["Si", "4e", 0.1761, 0.0059, 0.7681], ["Si", "4e", 0.1758, 0.2259, 0.5494], ["Si", "4e", 0.1764, 0.5061, 0.8175], ["Si", "4e", 0.4385, 0.0003, 0.1076], ["Si", "4e", 0.4449, 0.0004, 0.6144]], "relaxed_in": "r²SCAN", "starting_structure": "a measured one from the Crystallography Open Database"}, "values": {"sites": {"Ho1": {"Vzz_1e21_V_per_m2": null}, "Ho2": {"Vzz_1e21_V_per_m2": null}, "Ho3": {"Vzz_1e21_V_per_m2": null}, "Co1": {"Vzz_1e21_V_per_m2": -2.7, "asymmetry": 0.22, "Vzz_axis": "towards a neighbouring Si", "isotope": "59Co", "quadrupole_coupling_size_MHz": 27.4, "highest_NQR_line_MHz": 5.85}, "Co2": {"Vzz_1e21_V_per_m2": -2.57, "asymmetry": 0.46, "Vzz_axis": "towards a neighbouring Si", "isotope": "59Co", "quadrupole_coupling_size_MHz": 26.1, "highest_NQR_line_MHz": 5.48}, "Si1": {"Vzz_1e21_V_per_m2": 5.85, "asymmetry": 0.98}, "Si2": {"Vzz_1e21_V_per_m2": 1.97, "asymmetry": 0.98}, "Si3": {"Vzz_1e21_V_per_m2": 2.2, "asymmetry": 0.97}, "Si4": {"Vzz_1e21_V_per_m2": 2.09, "asymmetry": 0.84}, "Si5": {"Vzz_1e21_V_per_m2": 2.27, "asymmetry": 0.9}, "Si6": {"Vzz_1e21_V_per_m2": 1.82, "asymmetry": 0.07}, "Si7": {"Vzz_1e21_V_per_m2": -2.04, "asymmetry": 0.77}}}, "ground_state": {"method": "r²SCAN", "program": "our DFT code", "energy_above_hull_meV_per_atom": 0, "magnetic_order_without_4f_moments": "ferromagnetic", "kind_of_order_is_decided_in_this_method": false}, "notes_on_the_results": {"notes": ["In 10²¹ V/m², Vzz comes out as +2.34 (asymmetry 0.47) at Ho1, −6.73 (asymmetry 0.96) at Ho2 and −6.83 (asymmetry 0.76) at Ho3. That isn't given as a value, since the 4f electrons are frozen as a round shell, which leaves out their own gradient.", "By Löwdin's projections, Co1's d orbitals hold 8.00 electrons, and dxy + dx²−y² − (dxz + dyz)/2 − dz² is −0.06, with z along the axis of Vzz; Co2's d orbitals hold 8.03 electrons, and dxy + dx²−y² − (dxz + dyz)/2 − dz² is −0.09, with z along the axis of Vzz. These counts move charge from anions to cations, so they compare only between sites with like neighbours, and to about 0.03 electron. A positive imbalance makes Vzz more positive, but uneven p orbitals, which aren't counted, often outweigh it.", "At Si1, Si2, Si3, Si4, Si5, Si6 and Si7, a coarser mesh of k-points may change the gradient by up to a quarter, or by 0.04 × 10²¹ V/m² where it is small.", "Where the asymmetry is near 1, Vzz's sign and axis say little.", "The remaining notes are on the crystal's structure and ground state.", "The magnetic order is undecided, since the lowest states are too close to rank with confidence."]}, "run_times": {"this_property": ["Our DFT code, r²SCAN single point with electric field gradients, 2 runs (46 atoms, spin-polarised): 2.5 min (90 k-points) and 3.7 min (168 k-points) on 16 vCPUs (AMD EPYC).", "Our DFT code, r²SCAN single point (46 atoms, 140 k-points, spin-polarised): 4.5 min on 16 vCPUs (AMD EPYC).", "Together these used 2.8 vCPU-hours."]}}